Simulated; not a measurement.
{"formula": "EuSn3", "space_group": "Pm-3m", "property": "relaxed structure and formation energy", "method": {"name": "r²SCAN", "program": "dft", "known_error": "On alloys and other crystals with few anions or none in our tests, it missed measured formation enthalpies by 0.05 eV per atom and volumes by 1.5% on average. Its competing phases and elements may have used one too. Put on one zero, their energies agreed within 0.13 meV per atom in nine of ten, but about one magnetic run in fifty ended in another state."}, "notes": ["A learned potential took the relaxation's first steps, and DFT finished it. No distortion of lower symmetry was looked for, except any that an order of spins or orbitals brings, so the crystal may be unstable against one.", "The values with spin–orbit coupling rest on a further run, with no atom moved and the spins started along c. All the others leave it out.", "The hull is built from a list of measured and predicted phases of these elements, in the same method. Most of those were relaxed by a learned potential and then loosely by DFT, which in a few left the potential's cell as it was.", "The states at the Fermi level are averaged over about 0.1 eV.", "So a metal's formation energy can be about 0.1 eV too high for each Sn atom, as our fit to measured intermetallics also finds, with a wide scatter. That changes its energy above the hull only where elemental Sn is a competing phase.", "r²SCAN can choose the wrong magnetic order in a metal."], "caution": "Some of these results are doubtful; see the notes after them.", "structure": {"cell": {"a": 4.756}, "sites": [["Eu", "1a", 0, 0, 0], ["Sn", "3c", 0, 0.5, 0.5]], "relaxed_in": "r²SCAN", "before_relaxation": {"source": "a calculated one from the Materials Project", "space_group": "Pm-3m", "cell": {"a": 4.764}, "sites": [["Eu", "1a", 0, 0, 0], ["Sn", "3c", 0, 0.5, 0.5]]}}, "values": {"formation_energy_eV_per_atom": -0.474, "energy_above_hull_meV_per_atom": 0, "cohesive_energy_eV_per_atom": 3.46, "band_gap_eV": 0.0, "states_at_fermi_level_per_eV_per_atom": 0.31, "unenhanced_sommerfeld_coefficient_mJ_per_K2_per_mol_of_atoms": 0.73, "density_g_per_cm3": 7.84, "volume_Å3_per_atom": 26.9, "magnetic_order": "antiferromagnetic", "kind_of_order_is_decided_in_this_method": true, "net_moment_μB_per_formula_unit": 0.0, "formation_energy_with_spin_orbit_eV_per_atom": -0.477, "band_gap_with_spin_orbit_eV": 0.0, "states_at_fermi_level_with_spin_orbit_per_eV_per_atom": 0.32, "dimensions_of_bonding": 3, "is_polar": false, "nearest_neighbours_Å": {"Eu–Sn": 3.36}, "neighbours": {"Eu": "12 Sn at 3.36 Å [cuboctahedron]", "Sn": "4 Eu at 3.36 Å and 8 Sn at 3.36 Å [cuboctahedron]"}, "lowest_mixture_of_other_formulas": [{"formula": "Eu3Sn5", "space_group": "Cmcm", "share_of_atoms": 0.667, "formation_energy_eV_per_atom": -0.672, "structure_is_from": "the Materials Project"}, {"formula": "Sn", "share_of_atoms": 0.333}], "energy_above_that_mixture_meV_per_atom": -26}, "measured": ["The measured magnetic order is antiferromagnetic, by magnetic susceptibility, on a single crystal, at low temperature (Mori et al., Journal of the Physical Society of Japan, 2014).", "The measured Néel temperature is 36.4 K, by specific heat and thermal expansion, on a single crystal (Mori et al., Journal of the Physical Society of Japan, 2014).", "A real order can be non-collinear, or repeat over a longer distance than any of the few arrangements that are calculated.", "Measured: formation enthalpy -0.5473 eV/atom (AuCu3 type).", "Measured: formation enthalpy -50.48 kcal/mol (AuCu3 type)."], "notes_on_the_results": {"notes": ["The formation energy is relative to distorted bcc Eu (antiferromagnetic in r²SCAN) and grey Sn.", "Learned potentials relaxed some other structures of this formula and put them higher, and DFT didn't calculate them, so one may still be lower. The nearest are in space groups R-3m and P6_3/mmc, and are estimated to lie about 20 and 45 meV per atom higher.", "The relaxed crystal is itself among the listed phases, one from the Materials Project, and the Materials Project or the COD lists a sample in its space group."]}, "run_times": {"relaxation_and_ground_state": ["r²SCAN single point, 7 runs (spin-polarised): from 4 s (4 atoms, 5×5×5 k-mesh) to 27 s (8 atoms, 432 k-points) on 4 vCPUs (AMD EPYC), summing to 61 s.", "r²SCAN relaxation (4 atoms, 500 k-points, spin-polarised, 4 steps): 7 s on 4 vCPUs (AMD EPYC).", "r²SCAN relaxation (4 atoms, 2,048 k-points, spin-polarised, 3 steps): 9 s on 16 vCPUs (AMD EPYC).", "r²SCAN single point with band energies (8 atoms, 432 k-points, bands at 121 k-points, spin-polarised): 15 s on 16 vCPUs (AMD EPYC).", "r²SCAN single point with density of states (8 atoms, 108 k-points, 864-point k-mesh for the density of states, spin-polarised): 10 s on 16 vCPUs (AMD EPYC).", "r²SCAN+SOC single point with density of states (8 atoms, 108 k-points, 864-point k-mesh for the density of states): 1.8 min on 16 vCPUs (AMD EPYC).", "Together these used 43 vCPU-minutes."]}}